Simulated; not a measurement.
{"title": "The residual resistivity of amorphous Ru48Si12N40", "composition, at.%": {"Ru": 47.9, "Si": 12.1, "N": 40.0}, "series": ["The residual resistivity of amorphous Ru–Si–N with Ru:Si about 4:1", "The residual resistivity of amorphous Ru–Si–N with about 40 at.% N"], "method": "The Kubo–Greenwood formula, summed by our own script on the levels and velocities of plane-wave PAW DFT in VASP 6.6.1, in r²SCAN, PBEsol and LDA, all on structures that PBEsol relaxed at 520 eV on 2×2×2 k-points. Each method has one self-consistent run on each cell, on 8 other inequivalent k-points, at 400 eV, with a Gaussian smearing of 0.1 eV and the PBE PAW datasets N, Si and Ru. The runs have no spin, and no moments were tried. A periodic cell conducts perfectly by itself, so each one's conductivity, as a mean over directions, was summed with an added scattering rate η of 0.1 to 0.5 eV (a Lorentzian's half width), and fitted to 1/(ρ + aη) + cη. The result is the cells' mean ρ, and the extrapolation is our own. The atoms are at rest, so it leaves out phonons, as well as grain boundaries, surfaces, spin–orbit coupling and localisation beyond the cell.", "structures found by": "Three glasses of 140 atoms in a cube were quenched on the learned potential PET-MAD-XS, which has no spin, with every mass set to 40 u. Each random packing was held at 4200 K for 4 ps, cooled to 1260 K at a fixed volume, in 20 ps, and then further at zero pressure. The learned potential PET-MAD relaxed its atoms, and PBEsol then relaxed those and its volume. That is a far faster quench than any real one, and a deposited film may be less dense, differently ordered, partly crystalline or of several phases.", "our tests": "We haven't tested the size of the glass's cell, or the speed of its quench.", "lab check": "This method missed its lab check on glasses. r²SCAN (or PBEsol, for one with moments) was off by a factor of 1.5 on average, where our limit for passing is 1.35, against the measured resistivities of 14 amorphous alloys of transition metals with Si, Al or N. It was too low for 12 of them, and sevenfold too low for the richest in Si. It also put two of Ti with Si in the wrong order, among three pairs that differ only in composition. All were of two elements, only one had N, and none had Cu, Ru, Rh, Ir, B, C, O or two transition metals.", "doubts": ["Some of these results are doubtful; see the notes after them."], "results": {"r²SCAN": {"the residual resistivity, in µΩ·cm": 257, "the same from each cell alone, µΩ·cm": [249, 260, 262], "the same from η of 0.2 to 0.6 eV, µΩ·cm": 253, "states at the Fermi level, per eV and atom": 0.52}, "PBEsol": {"the residual resistivity, in µΩ·cm": 241, "the same from each cell alone, µΩ·cm": [234, 246, 243], "the same from η of 0.2 to 0.6 eV, µΩ·cm": 238, "states at the Fermi level, per eV and atom": 0.56}, "LDA": {"the residual resistivity, in µΩ·cm": 240, "the same from each cell alone, µΩ·cm": [233, 244, 242], "the same from η of 0.2 to 0.6 eV, µΩ·cm": 237, "states at the Fermi level, per eV and atom": 0.57}}, "the methods' range, as % of their mean": 7, "each element's rough share of the states at the Fermi level within the atoms' spheres, in r²SCAN, %": {"Ru": 91, "Si": 1, "N": 8}, "the relaxed cells, in PBEsol": {"density, g/cm³": 7.87, "shortest and typical distance from an atom of the first element to the nearest of the second, Å": {"Si–Si": [2.52, 3.0], "Si–N": [1.63, 1.75], "Si–Ru": [2.25, 2.39], "N–N": [1.11, 2.66], "N–Ru": [1.8, 1.95], "Ru–Ru": [2.34, 2.61]}}, "the first cell": {"vectors, Å": [[11.857, 0.0, 0.0], [0.0, 11.857, 0.0], [0.0, 0.0, 11.857]], "atoms, Å": [["N", 4.83, 8.89, 10.98], ["N", 9.98, 1.38, 9.07], ["N", 1.92, 0.29, 10.74], ["N", 2.37, 7.38, 8.48], ["N", 5.33, 5.91, 1.59], ["N", 7.38, 4.19, 9.37], ["N", 2.82, 7.98, 0.25], ["N", 5.35, 1.35, 4.26], ["N", 9.1, 4.05, 6.45], ["N", 6.75, 2.38, 6.68], ["N", 1.6, 10.0, 9.06], ["N", 1.85, 5.61, 1.44], ["N", 0.97, 5.35, 9.97], ["N", 11.09, 7.59, 10.57], ["N", 1.62, 9.43, 6.22], ["N", 1.92, 3.29, 11.85], ["N", 10.93, 10.06, 3.87], ["N", 2.51, 7.12, 11.42], ["N", 2.29, 10.43, 1.29], ["N", 5.84, 6.04, 10.55], ["N", 3.7, 9.69, 4.37], ["N", 5.14, 0.82, 7.96], ["N", 8.23, 11.22, 3.25], ["N", 10.79, 3.83, 9.61], ["N", 3.89, 3.34, 8.9], ["N", 10.77, 5.91, 2.85], ["N", 3.72, 0.64, 1.92], ["N", 5.26, 8.04, 8.54], ["N", 2.03, 0.08, 4.54], ["N", 8.88, 2.07, 4.58], ["N", 0.01, 3.13, 9.15], ["N", 7.41, 9.58, 7.56], ["N", 8.31, 4.37, 0.22], ["N", 8.83, 7.12, 8.07], ["N", 4.08, 7.87, 6.26], ["N", 9.57, 11.58, 5.69], ["N", 4.08, 10.54, 7.2], ["N", 3.31, 3.5, 2.63], ["N", 11.72, 6.0, 7.6], ["N", 7.39, 1.31, 9.64], ["N", 6.61, 8.61, 1.16], ["N", 11.35, 8.05, 11.64], ["N", 11.07, 10.62, 1.13], ["N", 0.63, 2.57, 2.57], ["N", 4.38, 1.31, 10.68], ["N", 9.1, 6.98, 0.8], ["N", 0.97, 8.2, 3.08], ["N", 10.91, 2.07, 11.69], ["N", 10.62, 9.68, 8.37], ["N", 4.5, 5.56, 7.79], ["N", 0.29, 2.47, 5.75], ["N", 9.18, 8.83, 5.74], ["N", 8.14, 5.44, 3.19], ["N", 6.2, 10.02, 5.29], ["N", 9.27, 8.23, 3.12], ["N", 2.71, 9.73, 9.37], ["Si", 3.36, 9.41, 6.06], ["Si", 5.3, 9.75, 3.62], ["Si", 5.96, 7.76, 10.14], ["Si", 3.53, 0.38, 7.34], ["Si", 3.89, 7.19, 7.86], ["Si", 8.49, 0.61, 8.47], ["Si", 8.32, 7.41, 6.38], ["Si", 11.56, 1.51, 8.32], ["Si", 10.41, 8.47, 4.51], ["Si", 9.25, 10.13, 11.44], ["Si", 1.42, 6.05, 8.4], ["Si", 9.07, 5.8, 11.38], ["Si", 6.35, 6.98, 4.7], ["Si", 9.85, 11.4, 3.97], ["Si", 1.61, 5.46, 4.96], ["Si", 9.81, 2.53, 10.37], ["Si", 9.21, 6.62, 2.48], ["Ru", 10.19, 11.16, 9.6], ["Ru", 1.49, 3.04, 4.35], ["Ru", 10.96, 5.86, 4.85], ["Ru", 0.92, 1.95, 10.88], ["Ru", 3.51, 0.04, 0.01], ["Ru", 10.17, 1.64, 3.11], ["Ru", 10.32, 8.75, 1.19], ["Ru", 0.54, 10.0, 2.39], ["Ru", 8.22, 5.31, 5.2], ["Ru", 2.34, 2.18, 1.51], ["Ru", 6.59, 11.74, 4.35], ["Ru", 5.47, 11.54, 1.91], ["Ru", 3.59, 5.4, 2.27], ["Ru", 2.88, 8.28, 3.21], ["Ru", 2.1, 5.21, 11.51], ["Ru", 7.85, 8.26, 11.51], ["Ru", 7.51, 10.01, 9.46], ["Ru", 10.34, 3.19, 5.25], ["Ru", 7.82, 10.04, 1.71], ["Ru", 7.49, 4.0, 7.47], ["Ru", 6.88, 3.46, 1.31], ["Ru", 3.53, 1.25, 5.02], ["Ru", 1.91, 3.75, 8.94], ["Ru", 9.18, 10.34, 7.19], ["Ru", 7.88, 0.91, 1.98], ["Ru", 7.77, 6.13, 9.43], ["Ru", 8.17, 1.06, 6.16], ["Ru", 0.91, 6.26, 2.88], ["Ru", 7.91, 0.23, 11.26], ["Ru", 0.83, 0.71, 3.1], ["Ru", 3.96, 3.94, 4.45], ["Ru", 1.48, 0.2, 8.88], ["Ru", 3.66, 6.49, 4.76], ["Ru", 9.87, 5.57, 7.31], ["Ru", 6.1, 10.17, 11.7], ["Ru", 0.82, 11.55, 0.4], ["Ru", 10.84, 5.75, 9.81], ["Ru", 7.57, 2.93, 10.82], ["Ru", 6.16, 5.07, 3.25], ["Ru", 5.57, 7.64, 2.5], ["Ru", 3.61, 3.06, 10.85], ["Ru", 0.85, 7.97, 5.02], ["Ru", 1.92, 2.11, 6.92], ["Ru", 11.24, 0.75, 6.13], ["Ru", 6.27, 2.9, 4.89], ["Ru", 9.35, 2.85, 1.02], ["Ru", 9.65, 8.33, 9.34], ["Ru", 11.18, 3.99, 2.95], ["Ru", 0.51, 4.35, 6.66], ["Ru", 4.56, 9.88, 9.23], ["Ru", 3.9, 9.39, 0.91], ["Ru", 10.18, 0.44, 0.71], ["Ru", 0.32, 10.29, 7.46], ["Ru", 5.18, 4.8, 0.03], ["Ru", 5.72, 1.6, 0.19], ["Ru", 0.65, 10.65, 5.0], ["Ru", 3.13, 4.58, 6.75], ["Ru", 6.14, 8.35, 6.66], ["Ru", 4.87, 2.67, 7.25], ["Ru", 5.43, 4.54, 9.29], ["Ru", 4.88, 2.28, 2.55], ["Ru", 8.4, 3.46, 3.3], ["Ru", 5.7, 0.26, 9.8], ["Ru", 6.1, 11.01, 7.13], ["Ru", 3.01, 11.06, 3.08], ["Ru", 7.57, 8.89, 4.27], ["Ru", 5.59, 5.25, 6.17]]}, "notes_on_the_results": {"doubts": ["Up to 8 of a cell's light atoms ended within 1.6 Å of another, and so are bonded to each other.", "Its Si atoms have on average 2.1 N within 2.2 Å. So fast a quench keeps much of the melt's chemical order, and a real film may have more such bonds, and another resistivity.", "A relaxation stopped early, with forces of up to 0.51 eV/Å and pressures of up to 0.1 GPa."]}, "run_times": ["melting and quenching, on the learned potential PET-MAD-XS, 3 runs (140 atoms): 968 to 1,032 s each on 4 vCPUs (Intel Xeon).", "relaxations with the learned potential PET-MAD, and not DFT, 3 runs (140 atoms): 35 to 68 s each on 4 vCPUs (AMD EPYC, Intel Xeon).", "PBEsol relaxation, in VASP, 12 runs (140 atoms): 1,702 to 3,412 s each on 32 vCPUs (AMD EPYC, Intel Xeon).", "r²SCAN single point with optical matrix elements, in VASP, 3 runs (140 atoms): 796 to 1,140 s each on 32 vCPUs (AMD EPYC).", "PBEsol single point with optical matrix elements, in VASP, 3 runs (140 atoms): 720 to 958 s each on 32 vCPUs (AMD EPYC, Intel Xeon).", "LDA single point with optical matrix elements, in VASP, 3 runs (140 atoms): 520 to 937 s each on 32 vCPUs (AMD EPYC, Intel Xeon)."]}